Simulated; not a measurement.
{"formula": "Na3Ce2AcTe6", "space_group": "C2/m", "property": "effective masses", "method": {"name": "r²SCAN+rVV10 without spin–orbit coupling or phonons, as the bare bands' conductivity masses, averaged over each edge's carriers at 300 K", "program": "The DFT code and BoltzTraP2 26.3.1"}, "notes": ["A carrier's mass is the harmonic mean over directions.", "The distance to the next band is the least at one k-point, among the states within 0.1 eV of the edge.", "Spin–orbit coupling on its heavy atoms can change the masses markedly.", "The moments are held in their order, which a real crystal may have lost at 300 K. Another order, even of nearly the same energy, can halve or double a heavy mass.", "Values are capped at 50 mₑ. A heavier mass is only rough, and the interpolation's noise can make it far too light.", "Coordinates of k are in the reciprocal axes of the conventional cell.", "The remaining notes are on the crystal's structure and ground state.", "r²SCAN leaves the 4f electron of trivalent Ce at the Fermi level, which can make an insulator a metal. A partly filled 4f shell has several states in r²SCAN, and a calculation can end in one that is up to 0.1 eV per atom above the lowest.", "r²SCAN+rVV10 can choose the wrong magnetic order, or give one to a crystal that really has none."], "caution": "Some of these results are doubtful; see the notes after them.", "values": {"electron_mass_mₑ": 21, "electron_masses_by_direction_mₑ": {"along a": 16, "along b": 17, "normal to the ab plane": "over 50"}, "electron_density_of_states_mass_mₑ": 22, "effective_density_of_conduction_states_at_300_K_per_cm3": 2.6e+21, "conduction_bottom_at": "zone-boundary point k = (0, 1, 0.5)", "distance_to_the_next_conduction_band_of_its_spin_eV": 0.0, "hole_mass_mₑ": "over 50", "hole_masses_by_direction_mₑ": {"at 10° from [10−1]": "over 50", "along b": "over 50", "at 9° from [101]": "over 50"}, "hole_density_of_states_mass_mₑ": 31, "effective_density_of_valence_states_at_300_K_per_cm3": 4.4e+21, "valence_top_at": "Γ", "distance_to_the_next_valence_band_of_its_spin_eV": 0.78}, "structure": {"cell": {"a": 8.025, "b": 13.903, "c": 7.88, "beta": 109.93}, "sites": [["Na", "2a", 0, 0, 0], ["Na", "4g", 0, 0.3356, 0], ["Ce", "4h", 0, 0.1669, 0.5], ["Ac", "2d", 0, 0.5, 0.5], ["Te", "4i", 0.2398, 0, 0.7473], ["Te", "8j", 0.2461, 0.1715, 0.2537]], "relaxed_in": "r²SCAN+rVV10", "starting_structure": "a calculated one from the Alexandria database"}, "ground_state": {"method": "r²SCAN+rVV10", "program": "dft", "energy_above_hull_meV_per_atom": 2, "magnetic_order": "antiferromagnetic"}, "notes_on_the_results": {"notes": ["Electrons, whose edge lies at the zone-boundary point k = (0, 1, 0.5): 16.1 mₑ along a, 16.8 along b and 56 normal to the ab plane, with a harmonic mean of 21.5. Their density-of-states mass, with all bands and valleys, is 21.9 mₑ. At the edge's own wavevector, the next band of its spin lies 0.05 eV higher. Among the states within 0.1 eV of the edge, that vertical distance falls to zero.", "The valence band comes within 0.02 eV of its top at the zone-boundary point k = (0, 1, 0.5) too.", "Holes, whose edge lies at Γ: 2800 mₑ at 10° from [10−1], 4100 along b and 4800 at 9° from [101], with a harmonic mean of 3700. Their band comes within 0.02 eV of that edge at the zone-boundary point k = (0, 1, 0.5), where the gap counts as direct. Their density-of-states mass, with all bands and valleys, is 31.3 mₑ. At the edge's own wavevector, the next band of its spin lies 0.79 eV lower. Among the states within 0.1 eV of the edge, that vertical distance falls to about 0.78 eV.", "HSE06 puts the conduction bottom at zone-boundary point k = (0, 1, 0), so the electrons' masses may differ from these.", "The gap of these bands, 1.06 eV, is well under HSE06's, 2.14, so their edges may be other states than the real ones, or have other shapes.", "The conduction band may be cerium's 4f, which r²SCAN misplaces.", "The remaining notes are on the crystal's structure and ground state.", "Beside the open 4f shell of trivalent Ce, the gap in r²SCAN+rVV10 usually opens at the 4f levels, and one of this size was typically a third of HSE06's in our tests."], "on_the_method": {"known_error": "We have no test on magnets or on bands as narrow as its electrons' and holes', whose masses depend strongly on the functional, and whose real carriers often hop as small polarons."}}, "run_times": {"this_property": ["r²SCAN+rVV10 single point with band energies, 7 runs (12 atoms, 96 k-points, spin-polarised): from 94 s (bands at 1 k-point) to 9.5 min (bands at 320 k-points) on 16 vCPUs (Intel Xeon), summing to 31 min.", "BoltzTraP2, band interpolation and Boltzmann transport (12 atoms, 12 bands, 544 irreducible k-points): 32 s on 4 vCPUs (AMD EPYC).", "Together these used 8.4 vCPU-hours."]}}